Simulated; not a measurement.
{"formula": "CdGeN2", "space_group": "Pna2_1", "property": "self-trapping of a carrier as a small polaron", "of": {"carrier": "hole"}, "method": {"name": "r²SCAN supercell at one k-point, searched from several distortions in PBEsol, with the carrier's self-interaction avoided by taking its energy from an orbital of the distorted, neutral cell and its forces from a run with a twentieth of it, and corrected for the cell's size", "program": "VASP 6.6.1, with our DFT code for the permittivities, and pydefect 0.10.1 for the correction", "known_error": "In 34 cases in oxides and halides, of which only three were free holes, it agreed with measurement on whether a carrier traps itself."}, "notes": ["A starting distortion around a single atom was calculated for N, and for no other element.", "The remaining notes are on the crystal's structure and ground state.", "The gap in r²SCAN is typically 20 to 30% too narrow, by our tests."], "caution": "Some of these results are doubtful; see the notes after them.", "structure": {"cell": {"a": 5.613, "b": 6.891, "c": 5.425}, "sites": [["Cd", "4a", 0.0789, 0.1236, 0], ["Ge", "4a", 0.0662, 0.6254, 0.0033], ["N", "4a", 0.0475, 0.5928, 0.3435], ["N", "4a", 0.1143, 0.1576, 0.4151]], "relaxed_in": "r²SCAN", "starting_structure": "a calculated one from the Materials Project"}, "values": {"trapping_energy_eV": 0.0}, "ground_state": {"method": "r²SCAN", "program": "our DFT code", "energy_above_hull_meV_per_atom": 0, "magnetic_order": "none"}, "notes_on_the_results": {"notes": ["The supercell has 64 atoms, and its images lie 10.4 Å apart. In that cell, at one mean-value k-point, away from Γ, VASP relaxed two starting distortions with PBEsol, and then with r²SCAN the lowest that stayed localised and the likeliest that didn't. In r²SCAN, at that k-point, the undistorted cell's highest filled orbital is 77% on N, 12% on Cd and 11% on Ge, counting only what lies within spheres about the atoms.", "No self-trapped hole was found. Held on a single N (one with 2 Cd and 2 Ge neighbours), it costs 0.04 eV more than a free hole at the valence-band top, and is on the verge of spreading out. So the trapping energy is given as 0, though that cost is within this method's error. A large polaron, wider than the cell, isn't ruled out."]}, "run_times": {"this_property": ["Our DFT code, r²SCAN single point (16 atoms, 48 k-points): 8 s on 4 vCPUs (Intel Xeon 6975P-C).", "Our DFT code, r²SCAN DFPT Γ-point phonons, permittivity and Born charges with their ground state (16 atoms, 120 k-points, further k-points of its own for the field's response): 9 s on one H100 GPU.", "pydefect, finite-size charge corrections, 4 runs: 2 to 5 s each on 4 vCPUs (AMD EPYC), summing to 13 s."]}}